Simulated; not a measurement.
{"formula": "ScRh2Sb", "space_group": "I4/mmm", "property": "orbital make-up of the electronic states", "method": {"name": "r²SCAN, with Löwdin's projections of the states", "program": "our DFT code", "known_error": "In our tests on 61 crystals, our DFT code and VASP agreed within 0.05 eV on a centre and 1 point on a share nine times in ten, but another choice of orbitals often changes a share by 10 to 60% of itself, and typically moves a centre by 0.1 eV, or by 0.3 for an early metal's d and 0.7 for a metal's p."}, "notes": ["Our DFT code projects the states on free atoms' orbitals, made orthogonal by Löwdin's method, and our own script averages over energy, so counts and shares are approximate.", "A shell's centre is the mean energy of the middle 80% of its filled states, over all its element's atoms, and its marks are the means around their 10% and 90% points. Its count includes its share of the bonds, so a formally empty shell has one too.", "Energies are from the Fermi level, and states are counted down to −12 eV, or −17 for Sc 3d, Sb 5s and Sb 5p. A shell may have gaps between its marks, so its centre is a mean and needn't be a level. Weight in a distant band can pull a mark far out, and the centre too.", "Densities of states are of both spins, and are converged to about 5%, except beside narrow peaks and in dips. Those at the Fermi level are averaged over about 0.1 eV, so beside a steep edge they take in its tail.", "The rest of the states lies in shells that aren't named, such as most elements' outer s, or in no orbital, as between the atoms. Most metals' empty p shells aren't projected on, so their neighbours' counts and shares take in part of that weight.", "The d shell of Sc is wide enough to take in part of the neighbours' states, so its weight in the filled states and at the Fermi level can be too high.", "These states are calculated without spin–orbit coupling, which would split Sb 5p."], "structure": {"cell": {"a": 4.212, "c": 7.41}, "sites": [["Sc", "2a", 0, 0, 0], ["Rh", "4d", 0, 0.5, 0.25], ["Sb", "2b", 0, 0, 0.5]], "relaxed_in": "r²SCAN", "starting_structure": "a calculated one from the Open Quantum Materials Database"}, "values": {"filled_shells": {"Sc 3d": {"electrons_per_atom": 1.9, "centre_eV": -2.94, "lower_mark_eV": -6.5, "upper_mark_eV": -0.7}, "Rh 4d": {"electrons_per_atom": 8.5, "centre_eV": -2.94, "lower_mark_eV": -5.0, "upper_mark_eV": -1.5}, "Sb 5s": {"electrons_per_atom": 1.5, "centre_eV": -11.09, "lower_mark_eV": -11.7, "upper_mark_eV": -6.5}, "Sb 5p": {"electrons_per_atom": 3.4, "centre_eV": -4.82, "lower_mark_eV": -6.4, "upper_mark_eV": -1.4}}, "states_at_the_fermi_level_per_eV_per_atom": 0.37, "mean_states_per_eV_per_atom_in_ranges_from_the_fermi_level": {"−1.5 to 0 eV": 0.4, "−0.3 to 0 eV": 0.35, "0 to 0.3 eV": 0.93, "0 to 1.5 eV": 0.51}, "shares_at_the_fermi_level_percent": {"Rh 4d": 63, "Sb 5p": 17, "Sc 3d": 14, "Sb 5s": 1, "the rest": 5}, "states_at_the_fermi_level_per_eV_per_atom_of_its_element": {"Sc 3d": 0.21, "Rh 4d": 0.46, "Sb 5s": 0.008, "Sb 5p": 0.25}}, "ground_state": {"method": "r²SCAN", "program": "our DFT code", "energy_above_hull_meV_per_atom": 25, "magnetic_order": "none"}, "notes_on_the_results": {"notes": ["Within 1.5 eV of the Fermi level the density of states, per eV and atom and averaged over about 0.1 eV, is highest (1.41) at +0.25 eV. It stays above half of that from +0.12 to +0.42 eV. Within 1.5 eV of the Fermi level it is lowest (0.081) at +0.95 eV."]}, "run_times": {"this_property": ["Our DFT code, r²SCAN single point with density of states (4 atoms, 10×10×10 k-mesh, 18×18×18 k-mesh for the density of states): 20 s on 4 vCPUs (AMD EPYC)."]}}